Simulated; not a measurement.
{"formula": "HgS", "space_group": "P4_2/mnm", "property": "plasma frequency and Fermi velocity", "method": {"name": "r²SCAN+rVV10", "program": "The DFT code and BoltzTraP2 26.3.1", "known_error": "In our tests on 28 metals, its plasma frequencies missed the measured ones by 13% in the median and were mostly too high, most of all in the magnets Fe and FeSn, at 1.7 and 2.6 times the measured."}, "caution": "Some of these results are doubtful; see the notes after them.", "structure": {"cell": {"a": 7.131, "c": 4.223}, "sites": [["Hg", "4f", 0.1873, 0.1873, 0], ["S", "4g", 0.1803, 0.8197, 0]], "relaxed_in": "r²SCAN+rVV10", "starting_structure": "a calculated one from the Alexandria database"}, "values": {"plasma_frequency_eV": null, "rms_fermi_velocity_1e5_m_per_s": null, "resistivity_times_mean_free_path_1e-16_ohm_m2": null}, "ground_state": {"method": "r²SCAN+rVV10", "program": "dft", "energy_above_hull_meV_per_atom": 83, "magnetic_order": "none"}, "notes_on_the_results": {"notes": ["BoltzTraP2 interpolated the bands from 11191 irreducible k-points. The sums over the Fermi surface are at 300 K, without spin–orbit coupling. The plasma frequency is Drude's, unscreened. All electrons are taken to have one mean free path λ, which isn't calculated. Correlations that make electrons heavier are left out. The figures below failed a check, so they are only a guide, and aren't given as values.", "The plasma frequency is 0.14 eV in the ab plane and 0.26 along c, with a root mean square of 0.19. The root-mean-square velocity is 5.21 × 10⁵ m/s. On their own k-mesh, these sums have 0.001 states per eV and atom at the Fermi level.", "The resistivity times λ is 16000 × 10⁻¹⁶ Ω m² in the ab plane and 4900 along c, with a harmonic mean of 9100. A product of over 999 isn't given as a value, since it is only rough, and the k-mesh's noise can make it far too low.", "With under 0.02 states per eV and atom at the Fermi level the sums are unsure, since the k-meshes may miss or misjudge such small pockets of carriers. The valence and conduction bands overlap by next to nothing, if at all, so the number of carriers depends strongly on the temperature.", "These figures aren't settled: between the two densest k-meshes that were used, the lowest, the middle and the highest plasma frequency differ by 0.01, 0.01 and 0.02 eV, and their root mean square by 8%.", "A plasma frequency under 0.2 eV may be mostly the k-mesh's noise.", "The remaining notes are on the crystal's structure and ground state.", "The crystal lies 83 meV per atom above another structure of this formula, a measured one (COD 9012082) in space group P3_221.", "The ground state's bands, in r²SCAN+rVV10, touch or overlap only slightly, and that functional can close a real gap."]}, "run_times": {"this_property": ["r²SCAN+rVV10 single point with band energies (8 atoms, 192 k-points, bands at 48 k-points): 11 s on 4 vCPUs (AMD EPYC).", "r²SCAN+rVV10 single point with band energies, 17 runs (8 atoms, 192 k-points): from 8 s (bands at 110 k-points) to 44 s (bands at 2,239 k-points) on 16 vCPUs (AMD EPYC), summing to 6.4 min.", "BoltzTraP2, band interpolation and Boltzmann transport, 5 runs (8 atoms, 4 bands): from 2 s (48 irreducible k-points) to 12 s (1,555 irreducible k-points) on 4 vCPUs (AMD EPYC), summing to 22 s.", "BoltzTraP2, band interpolation and Boltzmann transport, 2 runs (8 atoms, 4 bands): 2.3 min (4,180 irreducible k-points) and 19 min (11,191 irreducible k-points) on 32 vCPUs (AMD EPYC).", "Together these used 13 vCPU-hours."]}}